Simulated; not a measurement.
{"formula": "CdFe2O4", "space_group": "Fd-3m", "property": "relaxed structure and ground state", "method": {"name": "BLYP", "program": "dft", "in_general": "The crystal is relaxed with density functional theory in a plane-wave PAW code, using BLYP, a GGA functional, with spin. DFT starts from a learned potential's guess (PET-MAD or PET-OMat) where that lies near the starting structure, and from the starting structure too where the guess goes far. A few collinear magnetic orders are tried wherever a moment survives, and the relaxation keeps the starting symmetry unless such an order lowers it. All this is at 0 K, for perfectly ordered crystals, without zero-point energy, spin–orbit coupling, a Hubbard U or long-range dispersion forces."}, "structure": {"origin_choice": 2, "cell": {"a": 8.875}, "sites": [["Cd", "8a", 0.125, 0.125, 0.125], ["Fe", "16d", 0.5, 0.5, 0.5], ["O", "32e", 0.2682, 0.2682, 0.2682]], "relaxed_in": "BLYP", "starting_structure": "a calculated one from the Materials Project", "before_relaxation": {"space_group": "Fd-3m", "origin_choice": 2, "cell": {"a": 8.736}, "sites": [["Cd", "8a", 0.125, 0.125, 0.125], ["Fe", "16d", 0.5, 0.5, 0.5], ["O", "32e", 0.2672, 0.2672, 0.2672]]}}, "values": {"volume_Å3_per_atom": 12.48, "density_g_per_cm3": 5.48, "formation_energy_eV_per_atom": -1.243, "band_gap_eV": 0.44, "least_direct_gap_eV": 0.5, "magnetic_order": "antiferromagnetic", "net_spin_moment_μB_per_formula_unit": 0.0, "largest_atomic_spin_moment_μB": 3.61}, "notes_on_the_results": {"notes": ["Relaxed CdFe₂O₄: space group Fd-3m, 14 atoms in the primitive cell, 12.48 Å³ per atom, 5.48 g/cm³", "Neighbours: Cd has 4 O at 2.20 Å [CdO₄ tetrahedron]. Fe has 6 O at 2.07 Å [FeO₆ octahedron, angles 81 to 99°]. O has 3 Fe at 2.07 Å and 1 Cd at 2.20 Å. The shortest Fe–Fe distance is 3.14 Å, Cd–Fe 3.68 Å and Cd–Cd 3.84 Å.", "Formation energy: −1.243 eV per atom, from hcp Cd (space group P6_3/mmc), ferromagnetic bcc Fe (space group Im-3m) and O₂ molecules.", "Magnetism: antiferromagnetic, with no net moment. Spins are opposed in 2/3 of the Fe–Fe pairs at 3.14 Å. The spins form (210) layers 1.0 Å apart, two up and two down. The moments within atomic spheres, whose radii are about 0.4 of each atom's shortest bond and so grow with it, are Fe ±3.61, O ±0.07 μB.", "This is the lowest state found from 14 collinear starts. On the structure relaxed from parallel spins, rougher runs with fewer k-points give the states these energies in meV per Fe, by the share of Fe–Fe pairs that are opposed: this order (2/3 at 3.15 Å and 1/3 at 5.45 Å), −154; 2/3 at 3.15 Å and 2/3 at 5.45 Å, −142; half at 3.15 Å and half at 5.45 Å, −106; 1/3 at 3.15 Å and 2/3 at 5.45 Å, −99; parallel, 0. With each relaxed and with the full k-points, this state lies 166 meV per Fe below parallel spins. The list leaves out the state without moments, which lies at +533. In the list, the states at −106 and 0 are metals.", "This order strains the crystal by up to 1.1% and shifts atoms by up to 0.02 Å, which is averaged out in the structure above. Before that averaging, Fe has 6 O (4 at 2.06 and 2 at 2.09 Å).", "Band gap (BLYP): 0.44 eV, indirect. The least direct gap is 0.50 eV. That is in the zone of the magnetic cell, which is twice as large as the crystal's primitive cell and folds its bands."]}, "run_times": {"this_calculation": ["BLYP single point, 20 runs: from 6 s (14 atoms, 4×4×4 k-mesh, spin-polarised) to 27 s (28 atoms, 64 k-points, spin-polarised, light settings) on 4 vCPUs, summing to 3.9 min.", "BLYP single point, 2 runs (spin-polarised): 19 s (14 atoms, 8×8×8 k-mesh) and 25 s (28 atoms, 256 k-points) on 16 vCPUs (Intel Xeon).", "BLYP relaxation, 2 runs (14 atoms, 6×6×6 k-mesh, 6 steps): 12 s and 15 s (spin-polarised) on 4 vCPUs (Intel Xeon).", "BLYP relaxation, 3 runs (spin-polarised): from 9 s (14 atoms, 6×6×6 k-mesh, 3 steps) to 29 s (28 atoms, 64 k-points, 5 steps) on 16 vCPUs (Intel Xeon), summing to 51 s.", "BLYP single point with band energies, 3 runs (28 atoms, 256 k-points, spin-polarised): from 26 s (bands at 6 k-points) to 80 s (bands at 61 k-points) on 16 vCPUs, summing to 2.6 min.", "Together these used 84 vCPU-minutes."]}}